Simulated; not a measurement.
{"formula": "BaCaTe4", "space_group": "P4/nbm", "property": "point defect", "of": {"defect": "O on Te's site"}, "method": {"name": "r²SCAN+rVV10 supercell at one k-point, searched from several starting structures in PBEsol, corrected for its size, and set against HSE06's band edges", "program": "VASP 6.6.1, with our DFT code for the band edges and the permittivity, and pydefect 0.10.1 for the correction", "known_error": "This sort of defect wasn't checked systematically, but donors' levels deeper than 0.1 eV were 0.4 eV from measured ones on average, and anion vacancies' 0.6 eV; formation energies were 0.5 eV off for Schottky and Frenkel pairs, nearly all in halides, and a like calculation of neutral oxygen vacancies was 0.8 eV off."}, "notes": ["Charges from +2 to −2 were calculated, in a supercell of 48 atoms whose images lie 13.0 Å apart. There, at one mean-value k-point, away from Γ, VASP relaxed 18 defect structures with PBEsol, and then, with r²SCAN+rVV10, the best at each charge that the defect held. A relaxation stops, often at its first step in the second functional, once it is predicted to gain under 4 meV more in the first or 8 meV in the second, and that gain is counted. One that runs out of steps may have up to 50 meV left. The size correction (after Kumagai and Oba) uses a static permittivity of 10.6 to 14.0 by axis.", "O₂ is taken as no richer than at 1000 K and 1 bar, and all else is at 0 K."], "caution": "Some of these results are doubtful; see the notes after them.", "values": {"host_band_gap_eV": 0.85, "stable_charges": [-1, -2], "further_charges_may_be_stable": true, "transition_levels": [{"charges": "-1/-2", "above_valence_band_eV": null, "below_conduction_band_eV": null}], "formation_energy_with_fermi_level_at_valence_band_top_eV": {"-1": null, "-2": 2.13}, "formation_energy_with_fermi_level_in_mid_gap_eV": 1.28, "growth_for_these_energies": {"favours_the_defect": "most", "chemical_potentials_from_elements_at_0_K_eV": {"O": -2.71, "Te": 0.0}, "in_equilibrium_with": ["the phases into which the crystal would decompose, in its place", "solid CaTe from the Materials Project", "solid CaO from the Materials Project"]}}, "structure": {"origin_choice": 2, "cell": {"a": 7.005, "c": 8.461}, "sites": [["Ba", "2a", 0.25, 0.25, 0], ["Ca", "2b", 0.25, 0.25, 0.5], ["Te", "8m", 0.1091, 0.8909, 0.2734]], "relaxed_in": "r²SCAN+rVV10", "starting_structure": "a calculated one from the Alexandria database"}, "ground_state": {"method": "r²SCAN+rVV10", "program": "our DFT code", "energy_above_hull_meV_per_atom": 34, "magnetic_order": "none"}, "notes_on_the_results": {"notes": ["Aligned by the mean electrostatic potential, HSE06's valence-band top lies 0.20 eV below r²SCAN+rVV10's, and its conduction-band bottom 0.20 eV above r²SCAN+rVV10's, whose gap is 0.46 eV with the supercell's settings. These values leave out spin–orbit coupling, which narrows the ground state's gap by 0.05 eV. Unless it is said below, a deep level stays put while those edges move, so its depth changes by that edge's shift.", "The level (−1/−2) isn't settled: at a charge of −1, its hole might trap itself in so polar a crystal, and no distortion that would trap it was calculated. Whatever that state's energy, the charges 0 and −2 cross 0.11 eV above the valence-band top and 0.74 eV below the conduction-band bottom.", "At a charge of 0, it has 1 Te at 1.95 Å and 1 Ca at 2.20 Å, where Te had 1 Te at 2.79 Å and 2 Ca at 3.31 Å (of which 1 Ca is now 4.53 Å away and 1 Te is now 4.04 Å away), and lies 2.3 Å off the site, and one Te atom has moved 0.8 Å towards the defect's site. At a charge of −2, it has 2 Ca at 2.08 Å and 1 Ba at 2.47 Å, where Te had 1 Te at 2.79 Å and 2 Ca at 3.31 Å (of which 1 Te is now 3.51 Å away), and lies 1.4 Å off the site, and one Ca atom has moved 2.0 Å towards the defect's site.", "These energies put the crystal 34 meV per atom above its competing phases of other formulas, so it is taken as level with them, which narrows the chemical potentials' range or fixes them.", "These further numbers aren't settled. A state at a charge of −1 isn't counted, since a carrier might trap itself more deeply. If it is counted, then by r²SCAN+rVV10's own states, at 0, −1 and −2, (−1/−2) lies 0.18 eV inside the valence band.", "Whether a charge more positive than −1 is stable isn't known, since that turns on an energy that this method can't give.", "These numbers aren't settled, and are only for information. With the Fermi level at the valence-band top, the formation energy came out at 1.92 eV at a charge of 0 and 2.01 eV or less at −1. A bound isn't a run's energy, but that of the next charge with a weakly bound carrier added.", "At a charge of 0 it has moved so far that it is really an interstitial beside a vacancy. An electron that might trap itself beside it wasn't sought. Only the nearest neighbours are listed, so longer bonds may be left out.", "The remaining notes are on the crystal's structure and ground state.", "In r²SCAN+rVV10, a gap as narrow as this crystal's is often half the real one, or less."]}, "run_times": {"this_property": ["Our DFT code, r²SCAN single point, 2 runs (12 atoms): 8 s (36 k-points) and 15 s (96 k-points) on 4 vCPUs.", "Our DFT code, r²SCAN single point with band energies, 3 runs (12 atoms): from 11 s (54 k-points, bands at 4 k-points) to 2.0 min (64 k-points, bands at 39 k-points) on 4 vCPUs, summing to 2.4 min.", "Our DFT code, HSE06 single point with band energies (12 atoms, 32 k-points, bands at 1 k-point): 91 s on 16 vCPUs (Intel Xeon 6975P-C).", "Our DFT code, r²SCAN DFPT Γ-point phonons, permittivity and Born charges with their ground state (12 atoms, 64 k-points, further k-points of its own for the field's response): 81 s on 16 vCPUs (AMD EPYC).", "pydefect, finite-size charge corrections, 17 runs: 2 to 3 s each on 4 vCPUs (AMD EPYC), summing to 42 s.", "Its runs, timed or not, include those on the perfect crystal, and any on an element, but not those behind its hull of competing phases."]}}